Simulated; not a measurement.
{"formula": "La2Ir3Ge5", "space_group": "Ibam", "property": "Bader charges", "method": {"name": "r²SCAN, with Bader's analysis of the density", "program": "our DFT code", "known_error": "In our tests on over 100 crystals, our DFT code's and VASP's mean charges of an element differed by 0.01 e in the median, and by about 0.3 e at most, in perchlorates, where our DFT code's match a calculation with all the electrons."}, "notes": ["Sites are numbered by element in the order of the structure's list, and are given only where an element's atoms differ by 0.05 e or more.", "A Bader charge is not an oxidation state: in a salt it's usually smaller, and in an alloy it also counts how the atoms share the space.", "Our own script averages the atoms' charges, and gives any maximum of the density on a bond between two like atoms of a non-metal or metalloid to those atoms.", "Electrons between the atoms, as in an electride, count as an atom's unless the density has a maximum there.", "The values leave out spin–orbit coupling."], "structure": {"cell": {"a": 10.264, "b": 12.06, "c": 6.123}, "sites": [["La", "8j", 0.2306, 0.3685, 0], ["Ir", "4a", 0, 0, 0.25], ["Ir", "8j", 0.111, 0.6403, 0], ["Ge", "4b", 0.5, 0, 0.25], ["Ge", "8g", 0, 0.2278, 0.25], ["Ge", "8j", 0.1561, 0.1019, 0]], "relaxed_in": "r²SCAN", "starting_structure": "a calculated one from the Materials Project"}, "values": {"mean_charges_e": {"La": 1.59, "Ir": -1.12, "Ge": 0.04}, "charges_of_unlike_sites_e": {"Ir1": -0.91, "Ir2": -1.22, "Ge1": 0.14, "Ge2": 0.04, "Ge3": -0.01}, "mean_basin_volumes_Å3": {"La": 20.4, "Ir": 22.2, "Ge": 16.4}}, "ground_state": {"method": "r²SCAN", "program": "our DFT code", "energy_above_hull_meV_per_atom": 0, "magnetic_order": "none"}, "run_times": {"this_property": ["Our DFT code, r²SCAN single point with Bader charges (20 atoms, 256 k-points): 28 s on 16 vCPUs (AMD EPYC)."]}}